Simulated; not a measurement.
{"formula": "SeO2", "space_group": "Pmc2_1", "property": "surface energy and band edges", "of": {"face": "(1 1 0)", "termination": "O, with SeO at 0.48 Å beneath it as cut"}, "method": {"name": "r²SCAN+rVV10 on a slab, with HSE06 for the band edges that are marked so", "program": "dft", "known_error": "In our tests on ten faces, ionisation energies were on average 0.4 eV off in HSE06 and 0.8 in r²SCAN, and up to 1.1 and 1.7 too low (MgO), and seven faces' affinities 0.3 and 0.4 eV off on average, and up to 0.9 and 1.2; the surface energy is untested."}, "notes": ["The band edges are the crystal's own, and leave out the face's states in the gap.", "Layers, chains or molecules can stay where the learned potential left them, with forces under the limit, so the outer atoms' moves are unsure.", "The cut breaks 4.0 Se–O (1.81 Å) bonds per nm², for the two new faces together.", "The slab is bare and stoichiometric. A learned potential (PET-OMat) chose its cut and starting positions, from which r²SCAN+rVV10 relaxed it, with its middle held. A reconstruction may have been missed.", "The remaining notes are on the crystal's structure and ground state.", "The gap in r²SCAN+rVV10 is typically 20 to 30% too narrow, by our tests."], "structure": {"cell": {"a": 5.082, "b": 4.487, "c": 7.329}, "sites": [["Se", "2a", 0, 0.1265, 0], ["Se", "2b", 0.5, 0.2542, 0.3788], ["O", "2a", 0, 0.2679, 0.205], ["O", "2b", 0.5, 0.3906, 0.9222], ["O", "4c", 0.2506, 0.1493, 0.5427]], "relaxed_in": "r²SCAN+rVV10", "starting_structure": "a calculated one from the Materials Project", "slab": {"atoms": 72, "thickness_A": 20.2, "surface_cell": {"a": 6.78, "b": 7.33, "gamma": 90.0}}}, "values": {"surface_energy_J_per_m2": 0.35, "ionisation_energy_eV": 7.82, "electron_affinity_eV": 3.67, "ionisation_energy_hse06_eV": 8.5, "electron_affinity_hse06_eV": 3.3, "gap_at_face_eV": 3.98, "empty_surface_states_below_conduction_bottom_eV": 0.17, "tensile_surface_stress_averaged_over_directions_N_per_m": 0.5, "outer_atoms_move_out_from_slab_middle_A": {"O": 0.4}}, "ground_state": {"method": "r²SCAN+rVV10", "program": "dft", "energy_above_hull_meV_per_atom": 0, "magnetic_order": "none"}, "notes_on_the_results": {"notes": ["Relaxing forms new Se–O bonds of 1.79 Å in place of severed ones."]}, "run_times": {"this_property": ["The learned potential PET-OMat, first guess at the structure, which DFT may not use (12 atoms): 9 s on 4 vCPUs (Intel Xeon).", "The learned potential PET-OMat, screening and relaxations of candidate slabs, 3 runs (at most 128 atoms): from 2.3 min (1 face) to 14 min (13 faces) on 16 vCPUs (AMD EPYC), summing to 21 min.", "r²SCAN+rVV10 relaxation in a fixed cell, 4 runs (cell with vacuum): from 39 s (60 atoms, 12 k-points, 7 steps) to 73 s (48 atoms, 12 k-points, 13 steps) on 16 vCPUs (AMD EPYC), summing to 3.7 min.", "r²SCAN+rVV10 relaxation in a fixed cell, 2 runs (36 atoms, 12 k-points, cell with vacuum): 57 s (6 steps) and 3.7 min (8 steps) on 4 vCPUs.", "r²SCAN+rVV10 single point, 4 runs (cell with vacuum): from 19 s (48 atoms, 9 k-points) to 25 s (72 atoms, 9 k-points) on 16 vCPUs (AMD EPYC), summing to 88 s.", "r²SCAN+rVV10 single point, 8 runs: from 6 s (12 atoms, 72 k-points) to 3.0 min (36 atoms, 12 k-points, cell with vacuum) on 4 vCPUs, summing to 6.0 min.", "r²SCAN+rVV10 single point with band energies, 3 runs (cell with vacuum): from 52 s (60 atoms, 12 k-points, bands at 22 k-points) to 64 s (72 atoms, 9 k-points, bands at 16 k-points) on 16 vCPUs (AMD EPYC), summing to 2.9 min.", "r²SCAN+rVV10 single point with band energies (12 atoms, 54 k-points, bands at 1 k-point): 9 s on 4 vCPUs (AMD EPYC).", "HSE06 single point with band energies (12 atoms, 54 k-points, bands at 5 k-points): 22 s on 16 vCPUs (AMD EPYC).", "HSE06 single point, 3 runs (cell with vacuum): from 3.5 min (36 atoms, 6 k-points) to 7.8 min (48 atoms, 4 k-points) on 16 vCPUs (AMD EPYC), summing to 15 min.", "Together these used 12 vCPU-hours.", "These runs were for 3 cuts of its faces together."]}}